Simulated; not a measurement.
{"formula": "Y3MgCo", "space_group": "P-1", "property": "electric field gradients and quadrupole couplings", "method": {"name": "r²SCAN", "program": "dft", "known_error": "In our tests on 74 crystals, none a known magnet or with a U, 83 quadrupole couplings lay typically 10% from the measured ones, but small ones can be far off, and in four salts with nearly degenerate d orbitals Fe's Mössbauer splittings were mostly 1.6 to 3 times too large."}, "notes": ["The gradients are for atoms at rest. Vzz is the tensor's principal value of largest size. A coupling is the size of eQVzz/h, for the isotope's tabulated quadrupole moment Q (Stone, IAEA, INDC(NDS)-0833, 2021). A site's number counts its element's sites in the structure's order.", "The gradients are those of the magnetic state, whose order, uneven filling of the orbitals or slight distortion can give a site a gradient or an asymmetry that the structure's symmetry forbids. Where it makes a site's atoms differ, the largest is given. An NQR line leaves out the hyperfine field of that order, which would split it.", "The remaining notes are on the crystal's structure and ground state.", "r²SCAN puts the magnetic metals Cr, Fe and Co too low in energy beside many of their compounds, so one that has been made can seem unstable, most of all where that element is among its competing phases.", "r²SCAN can give a metal moments that are too large, or that the real one lacks, and can choose the wrong order."], "caution": "Some of these results are doubtful; see the notes after them.", "values": {"sites": {"Y1": {"Vzz_1e21_V_per_m2": -4.13, "asymmetry": 0.51}, "Y2": {"Vzz_1e21_V_per_m2": 5.38, "asymmetry": 0.83}, "Y3": {"Vzz_1e21_V_per_m2": -4.5, "asymmetry": 0.45}, "Mg": {"Vzz_1e21_V_per_m2": 0.47, "asymmetry": 0.71, "isotope": "25Mg", "quadrupole_coupling_size_MHz": 2.26, "highest_NQR_line_MHz": 0.628}, "Co": {"Vzz_1e21_V_per_m2": -1.72, "asymmetry": 0.56, "Vzz_axis": "at 47° to its shortest bond (to Co)", "isotope": "59Co", "quadrupole_coupling_size_MHz": 17.5, "highest_NQR_line_MHz": 3.62}}}, "structure": {"cell": {"a": 5.574, "b": 6.37, "c": 8.663, "alpha": 71.44, "beta": 78.39, "gamma": 66.02}, "sites": [["Y", "2i", 0.0204, 0.1833, 0.1032], ["Y", "2i", 0.3668, 0.4673, 0.2272], ["Y", "2i", 0.3702, 0.163, 0.6901], ["Mg", "2i", 0.106, 0.7429, 0.5267], ["Co", "2i", 0.4615, 0.8429, 0.9859]], "relaxed_in": "r²SCAN", "starting_structure": "a calculated one from the Alexandria database"}, "ground_state": {"method": "r²SCAN", "program": "dft", "energy_above_hull_meV_per_atom": 64, "magnetic_order": "antiferromagnetic"}, "notes_on_the_results": {"notes": ["By Löwdin's projections, Co's d orbitals hold 7.89 electrons, and dxy + dx²−y² − (dxz + dyz)/2 − dz² is +0.04, with z along the axis of Vzz. These counts move charge from anions to cations, so they compare only between sites with like neighbours, and to about 0.03 electron. A positive imbalance makes Vzz more positive, but uneven p orbitals, which aren't counted, often outweigh it.", "At Y1, Y2, Y3 and Mg, a coarser mesh of k-points may change the gradient by up to a quarter, or by 0.04 × 10²¹ V/m² where it is small.", "Where the asymmetry is near 1, Vzz's sign and axis say little."]}, "run_times": {"this_property": ["r²SCAN single point with electric field gradients, 2 runs (20 atoms, spin-polarised): 2.5 min (192 k-points) and 4.0 min (400 k-points) on 16 vCPUs (AMD EPYC).", "r²SCAN single point (20 atoms, 192 k-points, spin-polarised): 2.5 min on 16 vCPUs (AMD EPYC).", "Together these used 2.4 vCPU-hours."]}}